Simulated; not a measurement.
{"formula": "NbO2", "space_group": "P2/c", "property": "plasma frequency and Fermi velocity", "method": {"name": "r²SCAN", "program": "The DFT code and BoltzTraP2 26.3.1", "known_error": "In our tests on 28 metals, its plasma frequencies missed the measured ones by 13% in the median and were mostly too high, most of all in the magnets Fe and FeSn, at 1.7 and 2.6 times the measured."}, "notes": ["BoltzTraP2 interpolated the bands from 410 irreducible k-points. The sums over the Fermi surface are at 300 K, without spin–orbit coupling. The plasma frequency is Drude's, unscreened. All electrons are taken to have one mean free path λ, which isn't calculated. Correlations that make electrons heavier are left out."], "caution": "The crystal's structure or ground state is in some doubt; see the notes after the results.", "values": {"plasma_frequency_eV": 1.53, "rms_fermi_velocity_1e5_m_per_s": 2.56, "resistivity_times_mean_free_path_1e-16_ohm_m2": 55.9, "lowest_plasma_frequency_eV": 1.27, "highest_plasma_frequency_eV": 1.88, "resistivity_times_mean_free_path_along_best_axis_1e-16_ohm_m2": 38.8, "resistivity_times_mean_free_path_along_worst_axis_1e-16_ohm_m2": 81.4}, "structure": {"cell": {"a": 4.836, "b": 5.732, "c": 5.044, "beta": 94.25}, "sites": [["Nb", "2e", 0, 0.1246, 0.25], ["Nb", "2f", 0.5, 0.664, 0.25], ["O", "4g", 0.2493, 0.1414, 0.9255], ["O", "4g", 0.2731, 0.3802, 0.4076]], "relaxed_in": "r²SCAN", "starting_structure": "a calculated one from the Alexandria database"}, "ground_state": {"method": "r²SCAN", "program": "dft", "energy_above_hull_meV_per_atom": 78, "magnetic_order": "none"}, "notes_on_the_results": {"notes": ["The plasma frequency is 1.88 eV normal to the ab plane, 1.38 along a and 1.27 along b, with a root mean square of 1.53. On their own k-mesh, these sums have 0.16 states per eV and atom at the Fermi level.", "The resistivity times λ is 38.8 × 10⁻¹⁶ Ω m² at 4° from c, 64.2 at 4° from the normal to the bc plane and 81.4 along b, with a harmonic mean of 55.9.", "The remaining notes are on the crystal's structure and ground state.", "The crystal lies 78 meV per atom above another structure of this formula, one from the Materials Project in space group I4_1/a.", "The ground state's bands, in r²SCAN, touch or overlap only slightly, and that functional can close a real gap."]}, "run_times": {"this_property": ["r²SCAN single point with band energies, 3 runs (12 atoms, 320 k-points): from 9 s (bands at 161 k-points) to 14 s (bands at 410 k-points) on 16 vCPUs (AMD EPYC), summing to 33 s.", "BoltzTraP2, band interpolation and Boltzmann transport, 2 runs (12 atoms, 5 bands): 3 s (161 irreducible k-points) and 4 s (410 irreducible k-points) on 4 vCPUs (AMD EPYC).", "Together these used 9.3 vCPU-minutes."]}}